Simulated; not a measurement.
{"formula": "Sr2Ir5Ga4", "space_group": "Fmmm", "property": "Mössbauer parameters", "of": {"nucleus": "193Ir"}, "method": {"name": "r²SCAN", "program": "dft", "known_error": "These runs use's own PAW data, which differ from the ground state's."}, "notes": ["Spin–orbit coupling is left out, which can move the gradients at and beside Ir. In our tests it moved some heavy elements' by next to nothing, and Bi's in Bi₂Se₃ by over half.", "The line was fitted to shifts from −2.26 to +0.26 mm/s, so one outside that range may be further off."], "structure": {"cell": {"a": 5.757, "b": 9.881, "c": 14.675}, "sites": [["Sr", "8i", 0, 0, 0.3729], ["Ir", "4a", 0, 0, 0], ["Ir", "8e", 0.25, 0.25, 0], ["Ir", "8f", 0.25, 0.25, 0.25], ["Ga", "16m", 0, 0.1594, 0.1302]], "relaxed_in": "r²SCAN", "starting_structure": "a calculated one from the Alexandria database"}, "values": {"sites": {"Ir1": {"isomer_shift_mm_per_s": -0.21, "quadrupole_splitting_mm_per_s": 2.03, "Vzz_1e21_V_per_m2": 12.9, "asymmetry": 0.33, "Vzz_axis": "along a"}, "Ir2": {"isomer_shift_mm_per_s": -0.47, "quadrupole_splitting_mm_per_s": -2.86, "Vzz_1e21_V_per_m2": -18.3, "asymmetry": 0.27, "Vzz_axis": "at 50° to its shortest bond (to Ga)"}, "Ir3": {"isomer_shift_mm_per_s": 0.28, "quadrupole_splitting_mm_per_s": -5.62, "Vzz_1e21_V_per_m2": -36.0, "asymmetry": 0.25, "Vzz_axis": "along a"}}, "mean_isomer_shift_mm_per_s": -0.12}, "ground_state": {"method": "r²SCAN", "program": "dft", "energy_above_hull_meV_per_atom": 62, "magnetic_order": "none"}, "notes_on_the_results": {"notes": ["The parameters are for atoms at rest. Velocities are for the γ ray of 73 keV. The splitting has the sign of eQVzz, for the ground level's tabulated quadrupole moment Q of +751 mb (Stone, IAEA, INDC(NDS)-0833, 2021). A site's number counts its element's sites in the structure's order.", "By Löwdin's projections in the DFT code, Ir1's d orbitals hold 8.10 electrons, and dxy + dx²−y² − (dxz + dyz)/2 − dz² is −0.23, with z along the axis of Vzz; Ir2's d orbitals hold 8.14 electrons, and dxy + dx²−y² − (dxz + dyz)/2 − dz² is +0.25, with z along the axis of Vzz; Ir3's d orbitals hold 8.19 electrons, and dxy + dx²−y² − (dxz + dyz)/2 − dz² is +0.20, with z along the axis of Vzz. These counts move charge from anions to cations, so they compare only between sites with like neighbours, and to about 0.03 electron. A positive imbalance makes Vzz more positive, but uneven p orbitals, which aren't counted, often outweigh it.", "The isomer shift is against Ir metal, from the density at the nucleus by a straight line that is fitted to the measured shifts of 7 sites. So few sites make the known error itself unsure, and five of them are complex ions, which we calculated in salts of our own choice."]}, "run_times": {"this_property": ["r²SCAN single point with electric field gradients (11 atoms, 980 k-points): 2.0 min on 4 vCPUs (Intel Xeon).", "r²SCAN single point with electric field gradients on a coarser k-mesh as a check (11 atoms, 448 k-points): 40 s on 4 vCPUs (Intel Xeon).", "r²SCAN single point (11 atoms, 448 k-points): 52 s on 4 vCPUs (AMD EPYC).", "Together these used 14 vCPU-minutes."]}}